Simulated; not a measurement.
{"formula": "SiC", "space_group": "P6_3mc", "property": "relaxed structure and formation energy", "method": {"name": "r²SCAN", "program": "dft", "known_error": "On alloys and other crystals with few anions or none in our tests, it missed measured formation enthalpies by 0.05 eV per atom and volumes by 1.5% on average. Its competing phases and elements may have used any of our builds. Put on one zero, their energies agreed within 0.13 meV per atom in nine of ten, but about one magnetic run in fifty ended in another state."}, "notes": ["A learned potential took the relaxation's first steps, and DFT finished it. No distortion of lower symmetry was looked for, except any that an order of spins or orbitals brings, so the crystal may be unstable against one.", "The hull is built from a list of measured and predicted phases of these elements, in the same method. Most of those were relaxed by a learned potential and then loosely by DFT, which in a few left the potential's cell as it was.", "A label such as Si1 counts that element's sites, in the structure's order.", "The formation energy is relative to diamond Si and graphite.", "The list of phases keeps few compounds that are far from stable, so others may well be bound, and the lowest mixture would then be lower.", "The relaxed crystal is itself among the listed phases, one from the Materials Project.", "The gap in r²SCAN is typically 20 to 30% too narrow, by our tests."], "caution": "Some of these results are doubtful; see the notes after them.", "structure": {"cell": {"a": 3.078, "c": 40.289}, "sites": [["Si", "2a", 0, 0, 0], ["Si", "2a", 0, 0, 0.125], ["Si", "2a", 0, 0, 0.2501], ["Si", "2b", "1/3", "2/3", 0.0625], ["Si", "2b", "1/3", "2/3", 0.3125], ["Si", "2b", "1/3", "2/3", 0.4376], ["Si", "2b", "1/3", "2/3", 0.6876], ["Si", "2b", "1/3", "2/3", 0.8751], ["C", "2a", 0, 0, 0.0469], ["C", "2a", 0, 0, 0.1719], ["C", "2a", 0, 0, 0.297], ["C", "2b", "1/3", "2/3", 0.1095], ["C", "2b", "1/3", "2/3", 0.3594], ["C", "2b", "1/3", "2/3", 0.4844], ["C", "2b", "1/3", "2/3", 0.7346], ["C", "2b", "1/3", "2/3", 0.9221]], "relaxed_in": "r²SCAN", "before_relaxation": {"source": "a calculated one from the Materials Project", "space_group": "P6_3mc", "cell": {"a": 3.076, "c": 40.268}, "sites": [["Si", "2a", 0, 0, 0], ["Si", "2a", 0, 0, 0.1251], ["Si", "2a", 0, 0, 0.2501], ["Si", "2b", "1/3", "2/3", 0.0625], ["Si", "2b", "1/3", "2/3", 0.3125], ["Si", "2b", "1/3", "2/3", 0.4376], ["Si", "2b", "1/3", "2/3", 0.6876], ["Si", "2b", "1/3", "2/3", 0.8751], ["C", "2a", 0, 0, 0.0469], ["C", "2a", 0, 0, 0.1719], ["C", "2a", 0, 0, 0.297], ["C", "2b", "1/3", "2/3", 0.1096], ["C", "2b", "1/3", "2/3", 0.3594], ["C", "2b", "1/3", "2/3", 0.4844], ["C", "2b", "1/3", "2/3", 0.7346], ["C", "2b", "1/3", "2/3", 0.9221]]}}, "values": {"formation_energy_eV_per_atom": -0.3, "energy_above_hull_meV_per_atom": 0, "cohesive_energy_eV_per_atom": 6.44, "band_gap_eV": 2.34, "gap_is_direct": false, "least_direct_gap_eV": 3.5, "density_g_per_cm3": 3.22, "volume_Å3_per_atom": 10.33, "magnetic_order": "none", "dimensions_of_bonding": 3, "is_polar": true, "nearest_neighbours_Å": {"Si–C": 1.88}, "neighbours": {"Si1, Si2, Si3, Si4, Si5, Si6, Si7 and Si8": "4 C at 1.88 to 1.89 Å [SiC₄ tetrahedron]", "C1, C2, C3, C4, C5, C6, C7 and C8": "4 Si at 1.88 to 1.89 Å"}, "shortest_distances_of_other_pairs_Å": {"Si–Si": 3.08}, "lowest_mixture_of_other_formulas": [{"formula": "C", "share_of_atoms": 0.5}, {"formula": "Si", "share_of_atoms": 0.5}], "energy_above_that_mixture_meV_per_atom": -300}, "measured": ["Measured on SiC (4H, P63mc): band gap 3.26 eV (below 5 K).", "Measured on SiC (4H): band gap 3.2 eV (approximate value).", "Measured on SiC (hexagonal, c = 1.5117 nm, P63mc): band gap 2.86 eV (300 K).", "Measured on SiC (zincblende, F-43m): cohesive energy 6.15 eV per atom.", "Measured on SiC (β (cubic), F-43m): cohesive energy 6.34 eV per atom.", "Measured on SiC (phase not stated): cohesive energy 283 kcal/mol, or 6.14 eV per atom (heat of vaporization).", "Measured on SiC (phase not stated): density 3.217 g/cm³ (298 K).", "Measured on SiC (phase not stated): density 3.21 g/cm³ (300 K).", "Measured on SiC (6H, P63mc): density 3.22 g/cm³ (ceramic, 298 K, hot-pressed SiC-N grade, minor sintering additives, about 0.6 wt% O).", "Measured on SiC (phase not stated): formation enthalpy -65.3 kJ/mol (298 K, marked uncertain).", "Measured on SiC (β, cubic, F-43m): formation enthalpy -65.3 kJ/mol, or -0.338 eV/atom (298 K).", "Measured on SiC (3C, F-43m): formation enthalpy -64 kJ/mol.", "Measured on SiC (3C, F-43m): smallest direct gap 5.8 eV (X5v-X1c critical point transition, assigned with band calculation, reflectivity).", "Measured on SiC (cubic, F-43m): smallest direct gap 6.0 eV (300 K).", "Measured on SiC (51-layer polytype, R3m): volume 10.34 Å³/atom (diffraction).", "Measured on SiC (R3m): volume 10.33 Å³/atom (diffraction).", "Measured on SiC (R3m): volume 10.36 Å³/atom (diffraction)."], "notes_on_the_results": {"notes": ["One structure of this formula that might lie lower, SiC (a second form in space group R3m, with 98 atoms in its primitive cell), went uncalculated, so the energy above the hull may be too low.", "Through its 4 C, each Si shares corners with 12 Si (Si–C–Si 109 to 110°).", "Another structure of this formula, one from the Materials Project in space group R3m, is level with the crystal, and has nearly the same volume.", "No moments survive from a start with parallel spins.", "The band gap is indirect, from Γ to M. The least direct gap lies at M."]}, "run_times": {"relaxation_and_ground_state": ["The learned potential PET-MAD, first guess at the structure, which DFT may not use (32 atoms): 10 s on 4 vCPUs (AMD EPYC).", "r²SCAN single point, 2 runs (32 atoms): 14 s (144 k-points) and 18 s (64 k-points, spin-polarised) on 4 vCPUs (AMD EPYC).", "r²SCAN relaxation (32 atoms, 64 k-points, 5 steps): 7 s on 16 vCPUs (AMD EPYC).", "r²SCAN single point with band energies, 3 runs (32 atoms, 64 k-points): from 10 s (bands at 33 k-points) to 10 s (bands at 19 k-points) on 16 vCPUs (AMD EPYC), summing to 30 s.", "Together these used 13 vCPU-minutes."]}}